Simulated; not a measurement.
{"guest": "H", "face": "C49-TiSi₂(021)", "about": "H on the face and between the atoms under it. That bears on whether it gathers at the face of a growing film of TiSi2, or is buried in it. The face was cut from the crystal with a = 3.54, b = 13.59, c = 3.57 Å, with Si outermost. By rev-vdW-DF2's static energies this ending would take up more Si even at the film's Si-poor limit, so the real face would probably be partly covered.", "coverage": "1 H atom in the cell, or 1.2 on each nm²", "method": "Plane-wave PAW DFT in VASP 6.6.1, with its usual datasets at 450 eV. rev-vdW-DF2 made the structures, from the proposals of the learned potential PET-MAD. RPBE, BEEF-vdW and r²SCAN+rVV10 are single points on those, with all lengths scaled to each one's own lattice. The face is an ideal one, in a small cell with no other defect, and energies are electronic unless they say otherwise. The slab is Ti24Si48, 11.8 Å thick with its lowest 24 atoms held, in a cell of 0.81 nm² by 25.3 Å. Its k-mesh is 2×2 shifted for structures and 4×4 shifted for energies, which are extrapolated from a Gaussian smearing of 0.2 eV, and have a dipole correction. The slab's runs have no spin, and each state was tested for a magnet from one start in rev-vdW-DF2. Against rev-vdW-DF2's, lengths are +0.8% in RPBE, -0.1% in BEEF-vdW, -0.4% in r²SCAN+rVV10. A depth is measured from the surface that a ball of radius 4 Å traces as it rolls over the film's nuclei. An atom is on the face where that is negative, shallow down to 2.37 Å, and deep from there to 4.73 Å.", "search": "PET-MAD relaxed 224 starts of the atom, on the face and under it, and found 30 minima that leave the other atoms on their sites. DFT relaxed the lowest few of each zone, and also started in up to three shallow holes where PET-MAD has no minimum. A zone's state is the lowest that ended there. Any structure in which whole planes of the film had slid was set aside, even if lower, since these values are for the unfaulted film. PET-MAD then tried 0 bands between near minima, and 0 pushes of the atom. A top is the highest saddle that DFT converged on the lowest route that was found between two states, and was followed down on both sides. A route may begin at any site on the face whose depth is less than −0.8 Å, since moves along the face are taken to be easier. A lower state or route may exist, and a hop this near the face needn't have the bulk's barrier.", "known_errors": ["Our check against measurements, mostly quoted ones, had only lone atoms in pure metals, with no halogen and only two on a lattice site. It added the interstitials' zero-point energies. For the deepest H's energy against the enthalpy of solution in the bulk, in 14 cases (H), rev-vdW-DF2 was off by a mean 0.11 eV (24% of their mean size), and by 21% in the changes between them, which met our mark. The first figure is 42% in RPBE, 52% in BEEF-vdW and 23% in r²SCAN+rVV10. For the face's state against the deepest, beside the enthalpy of segregation, in 15 cases (C, S, Si and H), rev-vdW-DF2 was off by a mean 0.29 eV (23% of their mean size), and by 56% in the changes between them, which missed our mark. The first figure is 25% in RPBE, 25% in BEEF-vdW and 30% in r²SCAN+rVV10. Those on a lattice site were off by 0.70 eV (50%) and 0.75 eV (79%), against measurements that we had marked beforehand as weak.", "For the barriers against measured ones, most of which are of diffusion in the bulk and were set beside the inner hop's, in 15 cases (C, H, N and O), rev-vdW-DF2 was off by a mean 0.24 eV (18% of their mean size), and by 34% in the changes between them, which missed our mark. The first figure is 17% in RPBE, 19% in BEEF-vdW and 19% in r²SCAN+rVV10.", "In random samples, the differences between a case's states and tops moved by a mean 0.01 eV (1% of their mean size) and at most 0.10 eV, in 174 cases, with two more k-points each way in rev-vdW-DF2. Lone atoms' formation energies then moved by a mean 0.01 eV (1% of their mean size) and at most 0.14 eV, in 171 cases. The Bader charges' grid wasn't tested.", "Our DFT code, a second code with its own datasets, differed on the energies between states and tops by a mean 0.02 eV (1% of their mean size) and at most 0.14 eV, in 122 cases, and in r²SCAN+rVV10 by a mean 0.02 eV (1% of their mean size) and at most 0.15 eV, in 122 cases. It didn't repeat the formation energies.", "On lattice sites, a larger slab moved those differences in rev-vdW-DF2 by a mean 0.11 eV (13% of their mean size) and at most 0.53 eV, in 18 cases, and the formation energies by a mean 0.09 eV (5% of their mean size) and at most 0.59 eV, in 20 cases.", "Between the atoms, a larger slab moved those differences in rev-vdW-DF2 by a mean 0.08 eV (4% of their mean size) and at most 0.37 eV, in 9 cases, and the formation energies by a mean 0.05 eV (4% of their mean size) and at most 0.20 eV, in 9 cases.", "With three times the starts, on the same potential, 1 of 119 states and 1 of 15 tops were new or over 0.05 eV lower."], "states": {"on the face": {"formation_energy_eV": {"from": "½ H2, in the gas", "rev-vdW-DF2": -0.35, "RPBE": -0.23, "BEEF-vdW": -0.26, "r²SCAN+rVV10": -0.44, "range": "0.21 eV, 66% of their mean size", "signs": "agree"}, "in_rev-vdW-DF2": {"depth_Å": -1.45, "height_over_the_clean_face's_outermost_atoms_Å": 0.58, "nearest_neighbours_Å": {"Si": [1.57]}, "bader_charge_e": -0.6, "largest_move_of_a_film_atom_Å": 0.21, "strain_energy_of_the_film_without_its_guests_on_the_structures_mesh_eV": 0.1, "wavenumbers_cm-1": "547 554 1722", "it_and_its_neighbours_Å": "H 0.00 0.00 0.58; Si -0.98 0.68 -0.44"}}, "shallow": {"formation_energy_eV": {"from": "½ H2, in the gas", "rev-vdW-DF2": 0.51, "RPBE": 0.69, "BEEF-vdW": 0.73, "r²SCAN+rVV10": 0.56, "range": "0.22 eV, 35% of their mean size", "signs": "agree"}, "energy_over_that_on_the_face_eV": {"rev-vdW-DF2": 0.87, "RPBE": 0.93, "BEEF-vdW": 0.99, "r²SCAN+rVV10": 0.99, "range": "0.12 eV, 13% of their mean size", "signs": "agree"}, "in_rev-vdW-DF2": {"depth_Å": 0.78, "height_over_the_clean_face's_outermost_atoms_Å": -1.3, "nearest_neighbours_Å": {"Si": [1.7, 1.98], "Ti": [1.93, 1.93]}, "bader_charge_e": -0.61, "largest_move_of_a_film_atom_Å": 0.24, "strain_energy_of_the_film_without_its_guests_on_the_structures_mesh_eV": 0.19, "wavenumbers_cm-1": "503 1107 1189", "it_and_its_neighbours_Å": "H 0.00 0.00 -1.30; Si 0.96 -0.67 -0.07; Ti -1.69 -0.94 -1.31; Ti 0.29 1.91 -1.31; Si -0.45 0.31 -3.21"}}, "deep": {"formation_energy_eV": {"from": "½ H2, in the gas", "rev-vdW-DF2": 0.87, "RPBE": 1.02, "BEEF-vdW": 1.07, "r²SCAN+rVV10": 0.89, "range": "0.20 eV, 21% of their mean size", "signs": "agree"}, "energy_over_that_on_the_face_eV": {"rev-vdW-DF2": 1.22, "RPBE": 1.25, "BEEF-vdW": 1.33, "r²SCAN+rVV10": 1.33, "range": "0.11 eV, 9% of their mean size", "signs": "agree"}, "in_rev-vdW-DF2": {"depth_Å": 3.24, "height_over_the_clean_face's_outermost_atoms_Å": -3.88, "nearest_neighbours_Å": {"Si": [1.74, 1.81], "Ti": [1.9, 1.9]}, "bader_charge_e": -0.6, "largest_move_of_a_film_atom_Å": 0.19, "strain_energy_of_the_film_without_its_guests_on_the_structures_mesh_eV": 0.19, "wavenumbers_cm-1": "693 1006 1238", "it_and_its_neighbours_Å": "H 0.00 0.00 -3.88; Si -0.97 0.67 -5.16; Si 0.50 -0.35 -2.18; Ti -0.41 -1.84 -4.16; Ti 1.57 1.03 -4.16"}}}, "run_times": ["rev-vdW-DF2 single points on a crystal at several volumes in VASP (6 atoms): 1,139 s on 16 vCPUs (AMD EPYC).", "RPBE single points on a crystal at several volumes in VASP (6 atoms): 303 s on 16 vCPUs (Intel Xeon).", "BEEF-vdW single points on a crystal at several volumes in VASP (6 atoms): 1,017 s on 16 vCPUs (AMD EPYC).", "r²SCAN+rVV10 single points on a crystal at several volumes in VASP (6 atoms): 1,072 s on 16 vCPUs (AMD EPYC).", "a search with the learned potential PET-MAD, 4 runs (72 to 73 atoms): 27 to 294 s each on 16 vCPUs (AMD EPYC, Intel Xeon).", "rev-vdW-DF2 relaxation of a slab in VASP, with the learned potential PET-MAD choosing the steps, 14 runs (72 to 73 atoms): 470 to 1,181 s each on 16 vCPUs (AMD EPYC, Intel Xeon).", "rev-vdW-DF2 single point on a slab in VASP, with Bader's charges by critic2, 6 runs (72 to 73 atoms): 701 to 1,421 s each on 16 vCPUs (AMD EPYC, Intel Xeon).", "RPBE, BEEF-vdW and r²SCAN+rVV10 single points on a slab in VASP, 5 runs (72 to 73 atoms): 4,184 to 6,717 s each on 16 vCPUs (AMD EPYC, Intel Xeon).", "rev-vdW-DF2 test for spin in VASP (72 atoms): 1,034 s on 16 vCPUs (Intel Xeon).", "rev-vdW-DF2 test for spin, force constants of a guest, and single point without it in VASP, 4 runs (73 atoms): 1,312 to 3,879 s each on 16 vCPUs (AMD EPYC, Intel Xeon).", "rev-vdW-DF2 band between two minima in VASP, with the learned potential PET-MAD choosing the steps (73 atoms): 3,626 s on 32 vCPUs (AMD EPYC).", "rev-vdW-DF2 relaxation of a molecule, and its single points in four functionals, in VASP (2 atoms): 132 s on 16 vCPUs (AMD EPYC)."]}